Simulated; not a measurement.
{"formula": "Mg2CdSb2", "space_group": "P3m1", "property": "relaxed structure and formation energy", "method": {"name": "r²SCAN+rVV10", "program": "dft"}, "notes": ["A learned potential took the relaxation's first steps, and DFT finished it. No distortion of lower symmetry was looked for, except any that an order of spins or orbitals brings, so the crystal may be unstable against one.", "The hull is built from a list of measured and predicted phases of these elements, in the same method. Most of those were relaxed by a learned potential and then loosely by DFT, which in a few left the potential's cell as it was.", "A label such as Mg1 counts that element's sites, in the structure's order.", "The formation energy is relative to hcp Mg, hcp Cd and rhombohedral Sb.", "With spin–orbit coupling a gap in r²SCAN+rVV10 is usually too narrow, so it needn't be nearer the real one than the gap without."], "caution": "Some of these results are doubtful; see the notes after them.", "structure": {"cell": {"a": 4.539, "c": 7.304}, "sites": [["Mg", "1a", 0, 0, 0], ["Mg", "1b", "1/3", "2/3", 0.3679], ["Cd", "1c", "2/3", "1/3", 0.7516], ["Sb", "1a", 0, 0, 0.5951], ["Sb", "1c", "2/3", "1/3", 0.1526]], "relaxed_in": "r²SCAN+rVV10", "before_relaxation": {"source": "a calculated one, made by putting other elements into a structure from the Materials Project or the Crystallography Open Database and relaxing it with the learned potential PET-OMat", "space_group": "P3m1", "cell": {"a": 4.584, "c": 7.36}, "sites": [["Mg", "1a", 0, 0, 0], ["Mg", "1b", "1/3", "2/3", 0.3663], ["Cd", "1c", "2/3", "1/3", 0.7544], ["Sb", "1a", 0, 0, 0.5915], ["Sb", "1c", "2/3", "1/3", 0.1585]]}}, "values": {"formation_energy_eV_per_atom": -0.34, "energy_above_hull_meV_per_atom": 10, "cohesive_energy_eV_per_atom": 2.45, "band_gap_eV": 0.13, "gap_is_direct": false, "least_direct_gap_eV": 1.13, "density_g_per_cm3": 5.15, "volume_Å3_per_atom": 26.07, "magnetic_order": "none", "formation_energy_with_spin_orbit_eV_per_atom": -0.34, "band_gap_with_spin_orbit_eV": 0.0, "states_at_fermi_level_with_spin_orbit_per_eV_per_atom": 0.016, "dimensions_of_bonding": 3, "is_polar": true, "nearest_neighbours_Å": {"Mg–Sb": 2.85, "Cd–Sb": 2.86}, "neighbours": {"Mg1": "4 Sb (3 at 2.85 and 1 at 2.96 Å) and 3 Cd at 3.19 Å", "Mg2": "6 Sb (3 at 3.06 and 3 at 3.10 Å) [octahedron, angles 85 to 96°]", "Cd": "4 Sb (3 at 2.86 and 1 at 2.93 Å) and 3 Mg at 3.19 Å", "Sb1": "3 Cd at 2.86 Å and 4 Mg (1 at 2.96 and 3 at 3.10 Å)", "Sb2": "6 Mg (3 at 2.85 and 3 at 3.06 Å) and 1 Cd at 2.93 Å"}, "shortest_distances_of_other_pairs_Å": {"Mg–Mg": 3.75}, "lowest_mixture_of_other_formulas": [{"formula": "Mg3Sb2", "space_group": "Ia-3", "share_of_atoms": 0.667, "formation_energy_eV_per_atom": -0.492, "structure_is_from": "the Materials Project"}, {"formula": "CdSb", "space_group": "Pbca", "share_of_atoms": 0.267, "formation_energy_eV_per_atom": -0.082, "structure_is_from": "the Materials Project"}, {"formula": "Cd", "share_of_atoms": 0.067}], "energy_above_that_mixture_meV_per_atom": 10}, "notes_on_the_results": {"notes": ["The values with spin–orbit coupling rest on a further run, with no atom moved. All the others leave it out. The states at the Fermi level that it has with the coupling are averaged over about 0.1 eV, and the mesh of k-points doesn't resolve so few.", "With a gap as narrow as this crystal's, r²SCAN+rVV10 can put the wrong valley lowest, as it does in Ge.", "The Mg₃Sb₂ in the mixture lies 7 meV per atom below its usual form, which is in space group P-3m1 (COD 1539534).", "Another structure of this formula, one built by analogy with a form of Ca₂CdSb₂, in space group Pnma, lies 71 meV per atom above the crystal.", "No moments survive from a start with parallel spins.", "The band gap is indirect, from a point near k = (0.02, 0.02, 0) to a point near k = (0.42, 0, 0.34). The least direct gap lies at Γ. Here k is in the reciprocal axes of the conventional cell.", "With spin–orbit coupling it has no gap, as the valence and conduction bands overlap by at least 0.05 eV.", "In r²SCAN+rVV10, a gap as narrow as this crystal's is often half the real one, or less."], "on_the_method": {"known_error": "On compounds with a large volume per atom in our tests, it missed measured formation enthalpies by 0.06 eV per atom and volumes by 1.7% on average. Its competing phases and elements may have used any of our builds. Put on one zero, their energies agreed within 0.13 meV per atom in nine of ten, but about one magnetic run in fifty ended in another state."}}, "run_times": {"relaxation_and_ground_state": ["r²SCAN+rVV10 single point, 6 runs (5 atoms): from 4 s (144 k-points, light settings) to 15 s (144 k-points, spin-polarised, light settings) on 4 vCPUs (Intel Xeon), summing to 62 s.", "r²SCAN+rVV10 relaxation (5 atoms, 196 k-points, 5 steps): 10 s on 16 vCPUs (AMD EPYC).", "r²SCAN+rVV10 single point with band energies (5 atoms, 240 k-points, bands at 118 k-points): 8 s on 16 vCPUs (AMD EPYC).", "r²SCAN+rVV10 single point with band energies, 2 runs (5 atoms, 240 k-points): 9 s (bands at 43 k-points) and 14 s (bands at 42 k-points) on 4 vCPUs (Intel Xeon).", "r²SCAN+rVV10+SOC single point with band energies (5 atoms, 144 k-points, bands at 10 k-points): 10 s on 4 vCPUs (AMD EPYC 9R45).", "r²SCAN+rVV10+SOC single point with density of states (5 atoms, 196 k-points, 1,568-point k-mesh for the density of states): 34 s on 16 vCPUs (AMD EPYC).", "Together these used 20 vCPU-minutes."]}}